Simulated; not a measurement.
{"compound": "In(C13H25N2)(Me)2", "formula": "C15H31InN2", "g_per_mol": 354.2, "ligands_with_charges_guessed_from_their_bond_lengths": {"C13H25N2": "CC(=CC(C)=NC(C)(C)C)[N-]C(C)(C)C, bound by 2 N in the start", "Me": "[CH3-], bound by 1 C in the start"}, "crystal": "This packing is hypothetical. The start is the measured structure of Al(C13H25N2)(Me)2 (at 298 K, Li et al., 2013, doi:10.1039/c3dt50372k; COD 7022948), with its Al replaced by In. A real crystal of the compound, if there is one, may pack or join in another way, which would probably make it less volatile. As it's used here, it's in Fdd2 and is made of molecules, with 2 C15H31InN2 in a primitive cell.", "method": "Plane-wave PAW DFT in VASP 6.6.1, at 520 eV, without spin–orbit coupling. rev-vdW-DF2 relaxed the crystal, with its cell and in its starting symmetry unless a mode at Γ proved clearly unstable, and the free molecule. r²SCAN-D4, r²SCAN+rVV10 and, in all but the dearest crystals, PBE0-D4 are single points on those structures. The compound is taken to stay this crystal and to evaporate whole: melting, other crystal forms, the loss of a ligand and decomposition weren't calculated, so a value doesn't show that it can be sublimed. Each molecule is in a cube that keeps it over 9 Å from its images, with a dipole correction. The crystal's k-mesh is 2×2×2 for its energies, in a primitive cell of 8.1×9.7×12.7 Å. PBE0's exact exchange is cut off at 7 Å in both phases. No larger or smaller molecule was tried in the vapour. Its vibrations weren't calculated, so it has no vapour pressure, and the crystal's stability is untested.", "known_errors": ["In a check against measurements, rev-vdW-DF2 met our marks for enthalpies and temperatures, but missed our mark for changes between like compounds. They're mostly halides, carbonyls, cyclopentadienyls and β-diketonates, with no amide or alkoxide. Some vibrations, single points and gases' shapes were redone after its first scores.", "On 69 measured crystals the enthalpy's mean error was 13% in rev-vdW-DF2, 13% in r²SCAN-D4, 19% in r²SCAN+rVV10 and 11% in PBE0-D4, with biases of +8%, +3%, +17% and +3%. Part of that is the measurements', as two of one compound differ by 13% on average, in the 39 that have several. In rev-vdW-DF2 the change between 92 like pairs was off by 14 kJ/mol (81% of its mean size), with the right sign in 40 of the 53 changes of 10 kJ/mol or more.", "On 29, the kelvins at which a measured pressure is reached were off by 8%, 12%, 8% and 12%, in that order of methods, and the pressures by a mean 1.0, 1.6, 1.0 and 1.7 powers of ten. For the 16 metal-organics, hypothetical packings included, log10 of the calculated pressure over the measured one averaged +1.2, +1.9, +0.1 and +2.4, and 9 M(acac)3's entropies of sublimation were 12 to 20% too high, which r²SCAN+rVV10's high enthalpies offset.", "Hypothetical packings were off by 24% in 25 enthalpies and 15% in 6 temperatures, in rev-vdW-DF2. The worst temperature, ZrBr4's, was off by -44%.", "A second DFT program, our DFT code, repeated 44 early crystals' static energies on the same structures. It differed by a mean 1.5% in r²SCAN+rVV10, but was always lower in rev-vdW-DF2: by 4 to 7% for compounds with carbon, and by up to 18% for halides.", "In small crystals, 680 eV (six tested) or finer grids (five) moved the static energies by 0.6% at most. Another 3 Å on the least vacuum and the mesh's least repeat (eleven) moved them by up to 0.3%, or 2% in SbI3. A larger cell for the vibrations moved six crystals' entropies by up to 1.6%, and their lowest optical modes by up to 7%, but in 39 whose first cell had forces of over 0.04 eV/Å it moved the entropy by up to 6%, and in 17 of those a low mode by 10 to 58%. ", "For a random 30 early molecules of over 35 atoms, a longer search of the gas's shapes, from another seed, gained at most 0.6 kJ/mol (0.3% of the static energy). "], "spin": {"net_unpaired_electrons": "0", "about": "No other spin of the crystal's own molecule was calculated."}, "sublimation": [{"change": "In(C13H25N2)(Me)2, crystal → In(C13H25N2)(Me)2, gas", "static_energy_kJ_per_mol": {"rev-vdW-DF2": 114.8, "r²SCAN-D4": 102.6, "r²SCAN+rVV10": 116.4, "PBE0-D4": 98.3, "range": "18.1 kJ/mol, 17% of their mean size"}, "enthalpy_at_298_K_kJ_per_mol_guessed_as_2RT_less": {"rev-vdW-DF2": 109.9, "r²SCAN-D4": 97.6, "r²SCAN+rVV10": 111.5, "PBE0-D4": 93.4, "range": "18.1 kJ/mol, 18% of their mean size"}}], "parts_of_the_first_static_energy_kJ_per_mol": {"parting_the_rigid_molecules_in_rev-vdW-DF2": 115.9, "their_relaxing_in_the_gas_in_rev-vdW-DF2": -1.1, "the_D4_term_of_r²SCAN-D4": 67.8, "the_D4_term_of_PBE0-D4": 106.8}, "in_rev-vdW-DF2": {"mean_bonds_Å": {"relaxed_crystal": {"In–N": 2.222, "In–C": 2.19}, "gas": {"In–N": 2.233, "In–C": 2.188}}, "crystal": {"density_g_per_cm3": 1.36, "short_contacts_between_molecules_Å": {"C···H": 2.7, "H···H": 2.28, "C···C": 3.54}, "space_group": "Fdd2", "hall_symbol": "F 2 -2d", "cell_Å_and_degrees": [17.752, 24.177, 8.062, 90.0, 90.0, 90.0], "fractional_sites": "In 0.5000 0.5000 0.2047; N 0.9213 0.9650 0.0179; C 0.5000 0.5000 0.7923; C 0.9389 0.9693 0.8577; C 0.8927 0.9423 0.7212; C 0.7802 0.9479 0.9945; C 0.8436 0.9491 0.2649; C 0.8707 0.8705 0.0772; C 0.8550 0.9331 0.0819; C 0.5546 0.9299 0.8280; H 0.5000 0.5000 0.6570; H 0.9287 0.9354 0.6123; H 0.8460 0.9695 0.6822; H 0.8685 0.9024 0.7563; H 0.7764 0.9930 0.9768; H 0.7328 0.9350 0.0740; H 0.7723 0.9276 0.8740; H 0.8312 0.9935 0.2779; H 0.8933 0.9389 0.3409; H 0.7961 0.9255 0.3166; H 0.9219 0.8610 0.1491; H 0.8786 0.8548 0.9505; H 0.8233 0.8475 0.1324; H 0.6011 0.9146 0.7504; H 0.5148 0.8956 0.8488; H 0.5776 0.9429 0.9489"}, "gas": {"In(C13H25N2)(Me)2": {"search": "The learned potential OrbMol-v2 relaxed 32 shaken starts, with any groups turned, and no other isomer tried. DFT relaxed the shape that it has in the crystal's start, and the potential's lowest. The second ended lower, by 1.6 kJ/mol.", "ligand_atoms_at_bonding_distance": "In has 2 C and 2 N", "dipole_D": 1.55, "structure_Å": "In -0.728 -0.609 -0.005; N -0.400 1.372 -0.983; N 1.271 -0.643 0.990; C 1.828 1.529 0.013; C 0.728 2.031 -0.727; C 2.122 0.353 0.747; C 1.001 3.433 -1.263; C 3.546 0.370 1.295; C -2.321 2.961 -0.941; C -2.502 0.775 -2.103; C -1.116 2.511 -3.148; C 2.496 -2.815 0.943; C 2.248 -1.564 3.156; C 0.304 -2.614 2.088; C -1.537 1.931 -1.778; C 1.615 -1.866 1.779; C -0.636 -2.136 -1.570; C -2.228 -0.260 1.549; H 2.664 2.228 0.019; H 0.116 4.077 -1.257; H 1.375 3.386 -2.298; H 1.773 3.918 -0.654; H 4.023 -0.615 1.286; H 3.557 0.739 2.332; H 4.164 1.048 0.695; H -2.680 2.494 -0.012; H -3.196 3.322 -1.507; H -1.715 3.833 -0.665; H -2.010 0.009 -2.720; H -3.363 1.165 -2.666; H -2.902 0.302 -1.194; H -0.688 3.517 -3.092; H -2.000 2.571 -3.801; H -0.385 1.845 -3.632; H 3.465 -2.370 0.677; H 1.981 -3.079 0.007; H 2.693 -3.743 1.503; H 1.718 -0.730 3.642; H 3.315 -1.320 3.111; H 2.146 -2.449 3.802; H -0.369 -1.998 2.703; H 0.531 -3.534 2.646; H -0.225 -2.918 1.172; H -0.159 -3.058 -1.208; H -0.043 -1.748 -2.411; H -1.642 -2.388 -1.935; H -3.048 0.375 1.186; H -1.748 0.250 2.399; H -2.656 -1.208 1.905"}}}, "doubts": ["In is larger than Al, and has few and small ligands here, so the real compound may well form bridges, and be far less volatile."], "run_times": ["r²SCAN single point on a molecule, to choose its spin, in VASP (49 atoms): 56 s on 16 vCPUs (AMD EPYC).", "rev-vdW-DF2 relaxation of a crystal and its cell in VASP (98 atoms): 5,076 s on 16 vCPUs (AMD EPYC).", "single points on a crystal, up to r²SCAN+rVV10, in VASP (98 atoms): 1,716 s on 16 vCPUs (AMD EPYC).", "single points in VASP, with no result as it passed its time limit: 54,004 s on 16 vCPUs (Intel Xeon).", "single points on a crystal, up to PBE0, in VASP (98 atoms): 27,805 s on 32 vCPUs (Intel Xeon).", "rev-vdW-DF2 single point on a molecule in its crystal's shape, in VASP (49 atoms): 126 s on 16 vCPUs (AMD EPYC).", "a search of a molecule's shapes, with the learned potential OrbMol-v2 (49 atoms): 91 s on 8 vCPUs (Intel Xeon).", "rev-vdW-DF2 relaxation of a molecule in VASP, 2 runs (49 atoms): 409 to 1,994 s each on 16 vCPUs (AMD EPYC, Intel Xeon).", "single points on a molecule, up to r²SCAN+rVV10, in VASP (49 atoms): 435 s on 16 vCPUs (Intel Xeon).", "single points on a molecule, up to PBE0, in VASP (49 atoms): 501 s on 16 vCPUs (AMD EPYC)."]}